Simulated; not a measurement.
{"formula": "TmAlCO", "space_group": "P6_3mc", "property": "band gap", "method": {"name": "HSE06, without phonons or spin–orbit coupling", "program": "our DFT code", "known_error": "In our tests on six semiconductors with 4f electrons in the core, HSE06's gap was narrower than the measured one, mostly an edge of absorption, by 0.35 eV on average and by up to 0.6."}, "notes": ["Real 4f levels can lie within the gap, and absorb light below it.", "The remaining notes are on the crystal's structure and ground state.", "Tm is calculated as trivalent, with its 4f electrons held in the core, so their moment and levels are left out. Its PAW file is pslibrary's, regenerated with an added f projector that was set by agreement with VASP.", "Tm's empty 4f level may really lie below the conduction band, and narrow the gap."], "structure": {"cell": {"a": 3.386, "c": 10.352}, "sites": [["Tm", "2b", "1/3", "2/3", 0], ["Al", "2a", 0, 0, 0.22], ["C", "2b", "1/3", "2/3", 0.6474], ["O", "2a", 0, 0, 0.3941]], "relaxed_in": "r²SCAN", "starting_structure": "a calculated one, made by putting other elements into a structure from the Materials Project or the Crystallography Open Database and relaxing it with the learned potential PET-OMat"}, "values": {"band_gap_eV": 2.3, "gap_type": "indirect", "valence_top_at": "Γ", "conduction_bottom_at": "M", "least_direct_gap_eV": 3.31, "least_direct_gap_at": "M"}, "ground_state": {"method": "r²SCAN", "program": "our DFT code", "energy_above_hull_meV_per_atom": 15, "band_gap_eV": 1.77, "magnetic_order_without_4f_moments": "none"}, "run_times": {"this_property": ["Our DFT code, HSE06 single point with band energies (8 atoms, 147 k-points, bands at 3 k-points): 51 s on 16 vCPUs (AMD EPYC)."]}}